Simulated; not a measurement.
{"formula": "V4Mo3Cr", "space_group": "P4/mmm", "property": "magnetic ground state among collinear orders", "method": {"name": "r²SCAN", "program": "dft", "known_error": "On metals of V to Ni other than oxides and halides in our tests, it told rightly whether a magnet has a net moment or is an antiferromagnet in 82 of 96, made strong magnets' net moments 14% too large on average, and gave moments to 13 of 22 that have no magnetic order. Its competing phases and elements may have used any of our builds. Put on one zero, their energies agreed within 0.13 meV per atom in nine of ten, but about one magnetic run in fifty ended in another state."}, "notes": ["The moments are spins alone, and a site's is that within a sphere whose radius is about 0.4 of its atom's shortest bond.", "A label such as V1 counts that element's sites, in the structure's order.", "Moments that are too large can reverse the polarisation's sign, as they do in iron.", "r²SCAN puts the magnetic metals Cr, Fe and Co too low in energy beside many of their compounds, so one that has been made can seem unstable, most of all where that element is among its competing phases.", "In our tests r²SCAN made most magnetic metals' net moments too large, a few by over half. A weak moment can be several times too large, and even a large one may not be real."], "caution": "Some of these results are doubtful; see the notes after them.", "values": {"magnetic_order": "ferrimagnetic", "kind_of_order_is_decided_in_this_method": false, "net_moment_μB_per_formula_unit": 0.34, "magnetisation_T": 0.036, "site_moments_μB": {"V1": 0.12, "V2": -0.81, "Mo1": -0.1, "Mo2": 0.11, "Cr": 1.67}, "spin_polarisation_at_fermi_level_percent": -13, "list_of_orders": [{"order": "the ground state's order (spins opposed in all of the Cr–V2 pairs at 2.59 Å, none of the Cr–Cr pairs at 3.03 Å and none of the V2–V2 pairs at 9.21 Å)", "energy_meV_per_magnetic_atom": 0}, {"order": "spins opposed in all of the Cr–V2 pairs at 2.59 Å, none of the Cr–Cr pairs at 3.03 Å and all of the V2–V2 pairs at 9.21 Å", "energy_meV_per_magnetic_atom": 1.9}, {"order": "spins opposed in half of the Cr–Cr pairs at 3.03 Å (no moment on V and 0.6 μB on Cr)", "energy_meV_per_magnetic_atom": 34}]}, "structure": {"cell": {"a": 3.03, "c": 12.145}, "sites": [["V", "2g", 0, 0, 0.1269], ["V", "2g", 0, 0, 0.3799], ["Mo", "1c", 0.5, 0.5, 0], ["Mo", "2h", 0.5, 0.5, 0.2535], ["Cr", "1d", 0.5, 0.5, 0.5]], "relaxed_in": "r²SCAN", "starting_structure": "a calculated one from the Alexandria database"}, "ground_state": {"method": "r²SCAN", "program": "dft", "energy_above_hull_meV_per_atom": 34}, "notes_on_the_results": {"notes": ["By their coarse meshes of k-points, the list's energies can be several meV off.", "The polarisation is averaged over about 0.1 eV, and is negative since it favours the minority spin.", "The magnetic order is undecided, since the lowest states are too close to rank with confidence. One of them has opposed spins and no net moment, and the values are for another. Spins are opposed in all of the Cr–V2 pairs at 2.59 Å and in none of the V2–V2 pairs at 2.92 Å.", "This is the lowest state found from 19 collinear starts. The list's distances and energies, per magnetic atom, are from rougher runs with fewer k-points, on the structure relaxed from parallel spins. Some spins of a parallel start turned over by themselves, so there is no relaxed parallel state to compare with. The list leaves out the state without moments, which lies at +35. The atoms that count as magnetic here are half of the V and all of the Cr."]}}